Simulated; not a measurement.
{"formula": "ScCo6Ge4Si2", "space_group": "P6/mmm", "property": "relaxed structure and formation energy", "method": {"name": "r²SCAN", "program": "dft", "known_error": "On alloys and other crystals with few anions or none in our tests, it missed measured formation enthalpies by 0.05 eV per atom and volumes by 1.5% on average. Its competing phases and elements may have used any of our builds. Put on one zero, their energies agreed within 0.13 meV per atom in nine of ten, but about one magnetic run in fifty ended in another state."}, "notes": ["A learned potential took the relaxation's first steps, and DFT finished it. No distortion of lower symmetry was looked for, except any that an order of spins or orbitals brings, so the crystal may be unstable against one.", "The hull is built from a list of measured and predicted phases of these elements, in the same method. Most of those were relaxed by a learned potential and then loosely by DFT, which in a few left the potential's cell as it was.", "In our tests the cohesive energies of 22 transition metals missed by 0.4 eV per atom on average, and a compound carries its elements' errors in proportion.", "The states at the Fermi level are averaged over about 0.1 eV.", "A label such as Ge1 counts that element's sites, in the structure's order.", "Our list of phases has no other structure of this formula, so none was compared.", "r²SCAN puts the magnetic metals Cr, Fe and Co too low in energy beside many of their compounds, so one that has been made can seem unstable, most of all where that element is among its competing phases. In our tests, the formation energies of CoSb, Co₂P, Zr₂Co, HfCo₂, FeGe, FeSi and Cr₃Si lay about 0.1 to 0.2 eV per atom above measured ones, but those of Pt's alloys with Cr or Fe (CrPt₃, FePt, FePt₃ and Fe₃Pt) lay about as far below."], "values": {"formation_energy_eV_per_atom": -0.301, "energy_above_hull_meV_per_atom": 58, "cohesive_energy_eV_per_atom": 4.7, "band_gap_eV": 0.0, "states_at_fermi_level_per_eV_per_atom": 0.36, "unenhanced_sommerfeld_coefficient_mJ_per_K2_per_mol_of_atoms": 0.84, "density_g_per_cm3": 7.66, "volume_Å3_per_atom": 12.43, "magnetic_order": "none", "dimensions_of_bonding": 3, "is_polar": false, "nearest_neighbours_Å": {"Co–Si": 2.33, "Ge–Ge": 2.39, "Co–Ge": 2.42, "Sc–Ge": 2.6}, "neighbours": {"Sc": "8 Ge (2 at 2.60 and 6 at 2.86 Å) and 12 Co at 3.16 Å", "Co": "2 Si at 2.33 Å, 4 Ge (2 at 2.42 and 2 at 2.56 Å), 4 Co at 2.48 Å and 2 Sc at 3.16 Å [distorted icosahedron]", "Ge1": "6 Co at 2.42 Å, 3 Sc at 2.86 Å and 3 Ge at 2.86 Å", "Ge2": "1 Ge at 2.39 Å, 6 Co at 2.56 Å and 1 Sc at 2.60 Å", "Si": "6 Co at 2.33 Å"}, "shortest_distances_of_other_pairs_Å": {"Si–Si": 2.86, "Ge–Si": 3.1}, "lowest_mixture_of_other_formulas": [{"formula": "CoGe", "space_group": "Pnma", "share_of_atoms": 0.346, "formation_energy_eV_per_atom": -0.104, "structure_is_by_analogy": true}, {"formula": "Sc4Co7Ge6", "space_group": "Im-3m", "share_of_atoms": 0.327, "formation_energy_eV_per_atom": -0.536, "structure_is_from": "the Materials Project"}, {"formula": "CoSi", "space_group": "P2_13", "share_of_atoms": 0.308, "formation_energy_eV_per_atom": -0.479, "structure_is_from": "the Materials Project"}, {"formula": "Ge", "share_of_atoms": 0.019}], "energy_above_that_mixture_meV_per_atom": 58}, "structure": {"cell": {"a": 4.956, "c": 7.597}, "sites": [["Sc", "1a", 0, 0, 0], ["Co", "6i", 0.5, 0, 0.2574], ["Ge", "2c", "1/3", "2/3", 0], ["Ge", "2e", 0, 0, 0.3427], ["Si", "2d", "1/3", "2/3", 0.5]], "relaxed_in": "r²SCAN", "before_relaxation": {"source": "a calculated one, made by putting other elements into a structure from the Materials Project or the Crystallography Open Database and relaxing it with the learned potential PET-OMat", "space_group": "P6/mmm", "cell": {"a": 5.007, "c": 7.678}, "sites": [["Sc", "1a", 0, 0, 0], ["Co", "6i", 0.5, 0, 0.2574], ["Ge", "2c", "1/3", "2/3", 0], ["Ge", "2e", 0, 0, 0.3426], ["Si", "2d", "1/3", "2/3", 0.5]]}}, "notes_on_the_results": {"notes": ["The formation energy is relative to hcp Sc (ferromagnetic in r²SCAN, unlike the real metal; the moments lower that metal by about 40 meV per Sc atom), ferromagnetic fcc Co (lower in r²SCAN than its usual form), diamond Ge and diamond Si.", "No lower state came from starting with parallel or opposed spins. The first, coarse run had moments, which died in the relaxation."]}, "run_times": {"relaxation_and_ground_state": ["The learned potential PET-OMat, first guess at the structure, which DFT may not use (13 atoms): 11 s on 4 vCPUs (AMD EPYC).", "r²SCAN single point, 7 runs (13 atoms): from 5 s (245 k-points, light settings) to 33 s (245 k-points, spin-polarised, light settings) on 4 vCPUs, summing to 2.1 min.", "r²SCAN single point, 4 runs (spin-polarised, light settings): from 9 s (13 atoms, 245 k-points) to 31 s (26 atoms, 147 k-points) on 16 vCPUs, summing to 85 s.", "r²SCAN relaxation (13 atoms, 320 k-points, spin-polarised, 5 steps): 23 s on 4 vCPUs (AMD EPYC 9R45).", "r²SCAN relaxation (13 atoms, 320 k-points, spin-polarised, 5 steps): 10 s on 16 vCPUs (AMD EPYC).", "r²SCAN single point with band energies (13 atoms, 384 k-points, bands at 129 k-points): 47 s on 4 vCPUs (Intel Xeon Platinum 8375C).", "Together these used 39 vCPU-minutes."]}}